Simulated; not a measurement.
{"formula": "Ti2MoZn", "space_group": "Fm-3m", "property": "Bader charges", "method": {"name": "r²SCAN, with Bader's analysis of the density", "program": "our DFT code", "known_error": "In our tests on over 100 crystals, our DFT code's and VASP's mean charges of an element differed by 0.01 e in the median, and by about 0.3 e at most, in perchlorates, where our DFT code's match a calculation with all the electrons."}, "notes": ["A Bader charge is not an oxidation state: in a salt it's usually smaller, and in an alloy it also counts how the atoms share the space.", "Our own script averages the atoms' charges, and gives any maximum of the density on a bond between two like atoms of a non-metal or metalloid to those atoms.", "Electrons between the atoms, as in an electride, count as an atom's unless the density has a maximum there."], "values": {"mean_charges_e": {"Ti": 1.17, "Mo": -1.42, "Zn": -0.93}, "mean_basin_volumes_Å3": {"Ti": 10.9, "Mo": 23.1, "Zn": 17.1}}, "structure": {"cell": {"a": 6.28}, "sites": [["Ti", "8c", 0.25, 0.25, 0.25], ["Mo", "4a", 0, 0, 0], ["Zn", "4b", 0.5, 0.5, 0.5]], "relaxed_in": "r²SCAN", "starting_structure": "a calculated one from the Open Quantum Materials Database"}, "ground_state": {"method": "r²SCAN", "program": "our DFT code", "energy_above_hull_meV_per_atom": 37, "magnetic_order": "none"}, "notes_on_the_results": {"notes": ["The remaining notes are on the crystal's structure and ground state.", "The crystal lies 37 meV per atom above another structure of this formula, one from OQMD in space group P4/mmm."]}, "run_times": {"this_property": ["Our DFT code, r²SCAN single point with Bader charges (4 atoms, 15×15×15 k-mesh): 12 s on 4 vCPUs (AMD EPYC)."]}}